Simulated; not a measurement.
{"formula": "C15H13ClN2OS", "space_group": "P-1", "property": "orbital make-up of the electronic states", "method": {"name": "r²SCAN+rVV10, with Löwdin's projections of the states", "program": "our DFT code", "known_error": "In our tests on 61 crystals, our DFT code and VASP agreed within 0.05 eV on a centre and 1 point on a share nine times in ten, but another choice of orbitals often changes a share by 10 to 60% of itself, and typically moves a centre by 0.1 eV, or by 0.3 for an early metal's d and 0.7 for a metal's p."}, "notes": ["Our DFT code projects the states on free atoms' orbitals, made orthogonal by Löwdin's method, and our own script averages over energy, so counts and shares are approximate.", "A shell's centre is the mean energy of the middle 80% of its filled states, over all its element's atoms, and its marks are the means around their 10% and 90% points. Its count includes its share of the bonds, so a formally empty shell has one too.", "Energies are from the valence-band top, and states are counted down to −12 eV. A shell may have gaps between its marks, so its centre is a mean and needn't be a level. Weight in a distant band can pull a mark far out, and the centre too.", "The shares of the highest filled and the lowest empty state are means over any states that are degenerate with them. Those within 0.3 eV can differ, since a flatter band nearby can outweigh that state.", "The rest of the states lies in shells that aren't named, such as most elements' outer s, or in no orbital, as between the atoms.", "The remaining notes are on the crystal's structure and ground state.", "In a crystal of molecules, the gap in r²SCAN+rVV10 was typically 35 to 45% narrower than by G₀W₀ in our tests."], "caution": "Some of these results are doubtful; see the notes after them.", "structure": {"cell": {"a": 7.401, "b": 8.115, "c": 11.92, "alpha": 75.43, "beta": 82.51, "gamma": 82.87}, "sites": [["C", "2i", 0.0129, 0.0435, 0.1267], ["C", "2i", 0.0388, 0.6483, 0.3711], ["C", "2i", 0.0686, 0.6113, 0.8748], ["C", "2i", 0.1065, 0.3089, 0.1408], ["C", "2i", 0.1491, 0.1376, 0.1398], ["C", "2i", 0.1657, 0.88, 0.8844], ["C", "2i", 0.2048, 0.7067, 0.8878], ["C", "2i", 0.2269, 0.8291, 0.573], ["C", "2i", 0.2707, 0.241, 0.6362], ["C", "2i", 0.2618, 0.9433, 0.4655], ["C", "2i", 0.3412, 0.1315, 0.8327], ["C", "2i", 0.3546, 0.6915, 0.6102], ["C", "2i", 0.4232, 0.92, 0.3952], ["C", "2i", 0.447, 0.2162, 0.5665], ["C", "2i", 0.482, 0.3294, 0.4582], ["H", "2i", 0.0329, 0.551, 0.3236], ["H", "2i", 0.0459, 0.9108, 0.1243], ["H", "2i", 0.0842, 0.7642, 0.3111], ["H", "2i", 0.1001, 0.4769, 0.8757], ["H", "2i", 0.1291, 0.6023, 0.4394], ["H", "2i", 0.1022, 0.8482, 0.629], ["H", "2i", 0.1655, 0.0535, 0.4374], ["H", "2i", 0.2876, 0.0778, 0.1475], ["H", "2i", 0.3296, 0.6013, 0.6933], ["H", "2i", 0.3426, 0.6463, 0.8986], ["H", "2i", 0.3857, 0.9211, 0.965], ["H", "2i", 0.3815, 0.4343, 0.4275], ["H", "2i", 0.4517, 0.0123, 0.3135], ["O", "2i", 0.1381, 0.316, 0.5694], ["N", "2i", 0.232, 0.1988, 0.7465], ["N", "2i", 0.3072, 0.9744, 0.8973], ["S", "2i", 0.5033, 0.7571, 0.1342], ["Cl", "2i", 0.2773, 0.4243, 0.1606]], "relaxed_in": "r²SCAN+rVV10", "starting_structure": "a measured one from the Crystallography Open Database"}, "values": {"filled_shells": {"C 2p": {"electrons_per_atom": 2.7, "centre_eV": -5.15, "lower_mark_eV": -9.8, "upper_mark_eV": -1.3}, "H 1s": {"electrons_per_atom": 0.7, "centre_eV": -5.98, "lower_mark_eV": -10.0, "upper_mark_eV": -3.3}, "O 2p": {"electrons_per_atom": 4.1, "centre_eV": -4.96, "lower_mark_eV": -8.5, "upper_mark_eV": -1.9}, "N 2p": {"electrons_per_atom": 3.7, "centre_eV": -5.09, "lower_mark_eV": -10.6, "upper_mark_eV": -0.8}, "S 3p": {"electrons_per_atom": 4.4, "centre_eV": -1.12, "lower_mark_eV": -5.0, "upper_mark_eV": -0.1}, "Cl 3p": {"electrons_per_atom": 5.1, "centre_eV": -3.34, "lower_mark_eV": -6.7, "upper_mark_eV": -1.6}}, "shares_within_0.3_eV_of_the_valence_band_top_percent": {"S 3p": 61, "C 2p": 19, "N 2p": 13, "Cl 3p": 3, "O 2p": 1, "H 1s": 1, "the rest": 2}, "shares_within_0.3_eV_of_the_conduction_band_bottom_percent": {"C 2p": 70, "N 2p": 13, "O 2p": 5, "S 3p": 5, "H 1s": 1, "the rest": 5}, "shares_of_the_highest_filled_state_percent": {"S 3p": 56, "C 2p": 24, "N 2p": 13, "Cl 3p": 5, "O 2p": 1, "the rest": 1}, "shares_of_the_lowest_empty_state_percent": {"C 2p": 69, "N 2p": 13, "O 2p": 5, "S 3p": 5, "H 1s": 2, "the rest": 6}}, "ground_state": {"method": "r²SCAN+rVV10", "program": "our DFT code", "energy_above_hull_meV_per_atom": 254, "magnetic_order": "none"}, "notes_on_the_results": {"notes": ["What a shell has below the lowest energy that is counted, as in the 2s bands of N, O and F, is left out, so its count can be short. That limit may run through a band here, so the marks and centres of H 1s and N 2p may depend on it.", "The remaining notes are on the crystal's structure and ground state.", "Its volume ends 7% smaller than in the measured structure from which it began. The calculation leaves out thermal and zero-point expansion."]}, "run_times": {"this_property": ["Our DFT code, r²SCAN+rVV10 single point with density of states (66 atoms, 48 k-points, 280-point k-mesh for the density of states): 4.7 min on 16 vCPUs (Intel Xeon)."]}}